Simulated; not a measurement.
{"formula": "CsYbS2", "space_group": "P6_3/mmc", "property": "lattice thermal conductivity", "of": {"temperature_K": 600}, "method": {"name": "the phonons' Boltzmann equation with three-phonon, four-phonon and isotope scattering but none by electrons or spins, and wave-like tunnelling between branches, on forces from r²SCAN+rVV10", "program": "The DFT code, phono3py 4.13 and FourPhonon 1.3, with our own scripts for the force constants", "known_error": "In our test on six metals, against the lattice's part in published calculations that have the electrons' scattering, three came within 15% and three were about 2 to 4 times too high, and four carbides and nitrides that we checked for their high values were 4 to 9 times too high."}, "notes": ["The crystal is taken as perfectly ordered, and any mixing of its elements on one kind of site, as in a solid solution, would usually lower the conductivity, and greatly if their masses differ widely.", "The conductivity is a mean over directions, for the perfect lattice as it is at 0 K, whether or not that survives to this temperature.", "The force constants were fitted to the forces in 40 randomly displaced supercells, without the long-range forces of Born charges, which need a gap.", "The strongest bonds set the cubic forces' share, which says little of a loosely held atom.", "The carriers' medians are weighted by the heat that each mode carries, and that of the free path needn't be the product of the other two. These medians follow whichever modes still carry the heat, so more scattering can raise them.", "Branches are counted from the lowest at each wavevector.", "The phonons' mesh has 1,445 wavevectors, and a listed mode's share of the heat is that of all its equivalent wavevectors together. The modes nearest Γ also stand for the longer waves that the mesh misses, so their shares, and those of the lowest frequencies, depend on the mesh. The four-phonon rates are sampled at random, so the lifetime and share of a mode that is scattered mostly that way can be far off.", "Tunnelling between branches is in the conductivity, and is left out of the shares of the heat and of the medians.", "The heat capacity and the diffusivity too are the vibrations' alone.", "The supercells' electrons are smeared by 0.2 eV, which weakens any anomaly that comes from the Fermi surface.", "Wavevectors q are in the reciprocal axes of the conventional cell.", "The values leave out spin–orbit coupling.", "The remaining notes are on the crystal's structure and ground state.", "r²SCAN binds trivalent Yb too weakly, by about 0.6 eV for each Yb atom beyond its usual error, and divalent YbCl₂ by 0.4, in our tests against measurement. It also puts Yb's filled 4f levels too high, which narrows the gap of a compound of divalent Yb or closes it.", "r²SCAN+rVV10 can give a metal moments that are too large, or that the real one lacks, and can choose the wrong order."], "caution": "Some of these results are doubtful; see the notes after them.", "structure": {"cell": {"a": 4.035, "c": 15.827}, "sites": [["Cs", "2c", "1/3", "2/3", 0.25], ["Yb", "2a", 0, 0, 0], ["S", "4f", "1/3", "2/3", 0.5895]], "relaxed_in": "r²SCAN+rVV10", "starting_structure": "a calculated one from the Materials Project"}, "values": {"conductivity_W_per_m_K": 2.2, "conductivity_by_axis_W_per_m_K": {"a": 2.6, "b": 2.6, "c": 1.4}, "isotopically_pure_conductivity_W_per_m_K": 2.2, "conductivity_in_100_nm_grains_W_per_m_K": 1.8, "conductivity_by_axis_within_one_100_nm_grain_W_per_m_K": {"a": 2.2, "b": 2.2, "c": 1.0}, "frequency_below_which_heat_is_carried_in_100_nm_grains_cm-1": {"50%": 63, "90%": 102}, "percent_of_heat_by_the_lowest_three_branches_in_100_nm_grains": 34, "lattice_thermal_diffusivity_mm2_per_s": 1.5, "isochoric_heat_capacity_MJ_per_m3_K": 1.47, "heat_carriers": {"median_free_path_nm": 13, "median_speed_km_per_s": 1.7, "median_lifetime_ps": 7.9, "percent_of_heat_capacity_that_carries_half_the_heat": 3.9}, "frequency_below_which_heat_is_carried_cm-1": {"50%": 58, "90%": 100}, "percent_of_heat_by_frequency_cm-1": {"0 to 20": 9, "20 to 40": 22, "40 to 60": 22, "60 to 80": 23, "80 to 100": 14, "100 to 120": 6, "over 120": 4}, "percent_of_heat_by_branch": {"1": 12, "2": 12, "3": 16, "4": 7, "5": 7, "6": 5, "7 to 24": 41}, "modes_that_carry_the_most_heat": [{"branch": 3, "at": "q = (1/17, 0, 0)", "equivalent_wavevectors": 6, "frequency_cm-1": 21, "speed_km_per_s": 3.6, "lifetime_ps": 43, "percent_of_heat": 4.0}, {"branch": 2, "at": "q = (1/17, 0, 1/5)", "equivalent_wavevectors": 12, "frequency_cm-1": 15, "speed_km_per_s": 2.2, "lifetime_ps": 50, "percent_of_heat": 2.6}, {"branch": 1, "at": "q = (1/17, 0, 0)", "equivalent_wavevectors": 6, "frequency_cm-1": 12, "speed_km_per_s": 2.1, "lifetime_ps": 68, "percent_of_heat": 2.0}, {"branch": 3, "at": "q = (1/17, 0, 1/5)", "equivalent_wavevectors": 12, "frequency_cm-1": 26, "speed_km_per_s": 3.6, "lifetime_ps": 12, "percent_of_heat": 1.9}, {"branch": 3, "at": "q = (0, 0, 1/5)", "equivalent_wavevectors": 2, "frequency_cm-1": 17, "speed_km_per_s": 4.0, "lifetime_ps": 52, "percent_of_heat": 1.5}, {"branch": 1, "at": "q = (1/17, 0, 1/5)", "equivalent_wavevectors": 12, "frequency_cm-1": 15, "speed_km_per_s": 2.1, "lifetime_ps": 26, "percent_of_heat": 1.3}, {"branch": 5, "at": "q = (1/17, 0, 2/5)", "equivalent_wavevectors": 12, "frequency_cm-1": 38, "speed_km_per_s": 3.5, "lifetime_ps": 9.4, "percent_of_heat": 1.1}, {"branch": 3, "at": "q = (1/17, 1/17, 1/5)", "equivalent_wavevectors": 12, "frequency_cm-1": 38, "speed_km_per_s": 3.2, "lifetime_ps": 9.3, "percent_of_heat": 0.9}], "heat_capacity_weighted_anharmonic_linewidth_percent_of_frequency": 2.3, "that_linewidth_without_four_phonon_scattering_percent": 1.2, "cubic_forces_at_classical_thermal_displacements_percent_of_harmonic": 30, "four_phonon_percent_of_heat_carrying_phonons_scattering": 31, "tunnelling_percent_of_conductivity": 3}, "ground_state": {"method": "r²SCAN+rVV10", "program": "dft", "energy_above_hull_meV_per_atom": 0, "magnetic_order": "antiferromagnetic"}, "notes_on_the_results": {"notes": ["The forces are those of the antiferromagnetic state that was calculated, at 0 K. Its spins then have less symmetry than the crystal, so the fit averages the force constants over their domains, and misses the harmonic forces by 0.7%. Heat that the spins carry is left out, and so is their scattering of phonons. That scattering would lower the lattice's part, above all where the spins are disordered.", "In r²SCAN+rVV10 the crystal has no gap, or one of under 0.1 eV. Heat that electrons carry, which is most of a good metal's, is left out, and so is their scattering of phonons. In our test, InAs, InSb and black phosphorus, whose calculated gaps are under 0.1 eV, came within 13% of their measured conductivities. Cu, TiC and θ-TaN came within 15% of the lattice's part in published calculations that have that scattering, but W was 4 times as high. Al was about 2 to 3.5 times as high as published even without it. TiN, HfN, TaC and NbC, which were checked for their high values, were 4 to 9 times as high as published lattice parts.", "The conductivity would be 91% higher without four-phonon scattering, and 9% lower in the relaxation-time approximation. The rise without four-phonon scattering is more than those collisions' share suggests, partly since it rests on modes with little other scattering, which are sampled coarsely.", "Our own correction for the longest sound waves, which phono3py's mesh samples poorly, gives 6% of the conductivity.", "The grains' walls are taken to scatter every phonon. The conductivity in grains includes 0.08 W/(m K) of tunnelling, which was calculated again with the walls' scattering added to the modes' widths. The values by axis within one grain include tunnelling.", "Tunnelling isn't calculated again for the mean values without four-phonon scattering and with one isotope of each element, but is held at 0.08 W/(m K).", "By the fitted force constants, the lowest optical mode at Γ is 37 cm⁻¹, moving the atoms mostly perpendicular to c, with 78% of its kinetic energy on Yb and 22% on S; and the lowest mode of the waves that double the cell, at A, is 22 cm⁻¹, moving the atoms mostly perpendicular to c, with 51% of its kinetic energy on Yb, 31% on Cs and 17% on S. Under 40 cm⁻¹ the fit can be off by tens of cm⁻¹, and can hide a weak instability. A mode can be low because its atoms are heavy, so these shares needn't show which atom is held most loosely.", "In its harmonic spectrum, by frozen waves, a mode at Γ or on the zone's boundary is too soft, beside the calculation's noise, to be sure of its frequency or that it's real.", "The remaining notes are on the crystal's structure and ground state.", "With an open 4f shell on Yb, the crystal may really have a gap: in our tests r²SCAN left none in NaYbS₂, to which HSE06 gave 2.2 eV."]}, "run_times": {"this_property": ["Drawing of randomly displaced supercells: 1 s on 4 vCPUs (AMD EPYC).", "r²SCAN+rVV10 single point, 44 runs (spin-polarised): from 75 s (48 atoms, 18 k-points) to 6.4 min (80 atoms, 24 k-points) on 16 vCPUs (AMD EPYC), summing to 2.1 h.", "phono3py and FourPhonon, phonon Boltzmann transport with three-phonon scattering and randomly sampled four-phonon processes, after a fit of force constants to given forces (8 atoms, 1,445 three-phonon q-points): 4.8 min on 16 vCPUs (AMD EPYC).", "Together these used 34 vCPU-hours."]}}